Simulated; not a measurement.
{"formula": "Li2(BH4)(NH2)", "space_group": "R-3", "property": "relaxed structure and formation energy", "method": {"name": "r²SCAN", "program": "dft", "known_error": "On compounds other than oxides and halides in our tests, it missed measured formation enthalpies by 0.06 eV per atom and volumes by 1.6% on average. Its competing phases and elements may have used any of our builds. Put on one zero, their energies agreed within 0.13 meV per atom in nine of ten, but about one magnetic run in fifty ended in another state."}, "notes": ["A learned potential took the relaxation's first steps, and DFT finished it. No distortion of lower symmetry was looked for, except any that an order of spins or orbitals brings, so the crystal may be unstable against one.", "The hull is built from a list of measured and predicted phases of these elements, in the same method. Most of those were relaxed by a learned potential and then loosely by DFT, which in a few left the potential's cell as it was.", "The formation energy leaves out zero-point energy, which matters with so much hydrogen, and in our tests those of compounds rich in N–H bonds lay 0.06 to 0.19 eV per atom below their measured enthalpies.", "A label such as Li1 counts that element's sites, in the structure's order.", "The formation energy is relative to bcc Li, α-rhombohedral B, N₂ molecules and H₂ molecules.", "Our list of phases has no other structure of this formula, so none was compared.", "The gap in r²SCAN is typically 20 to 30% too narrow, by our tests."], "structure": {"cell": {"a": 14.282, "c": 8.998}, "sites": [["Li", "18f", 0.0316, 0.1483, 0.0831], ["Li", "18f", 0.0455, 0.6045, 0.8872], ["B", "18f", 0.0094, 0.4198, 0.844], ["N", "18f", 0.0292, 0.1566, 0.8537], ["H", "18f", 0.0082, 0.7249, 0.8898], ["H", "18f", 0.0096, 0.5253, 0.2412], ["H", "18f", 0.0141, 0.7568, 0.4412], ["H", "18f", 0.0366, 0.1309, 0.7508], ["H", "18f", 0.0679, 0.4745, 0.946], ["H", "18f", 0.0892, 0.2357, 0.8526]], "relaxed_in": "r²SCAN", "before_relaxation": {"source": "a calculated one from the Materials Project", "space_group": "R-3", "cell": {"a": 14.426, "c": 9.1}, "sites": [["Li", "18f", 0.0342, 0.1513, 0.0803], ["Li", "18f", 0.043, 0.6044, 0.8813], ["B", "18f", 0.0086, 0.4202, 0.8418], ["N", "18f", 0.031, 0.1577, 0.8527], ["H", "18f", 0.0072, 0.7248, 0.8907], ["H", "18f", 0.0093, 0.5254, 0.245], ["H", "18f", 0.0151, 0.7588, 0.4445], ["H", "18f", 0.0368, 0.1295, 0.7518], ["H", "18f", 0.0658, 0.4747, 0.9439], ["H", "18f", 0.0913, 0.2363, 0.8489]]}}, "values": {"formation_energy_eV_per_atom": -0.458, "energy_above_hull_meV_per_atom": 17, "cohesive_energy_eV_per_atom": 3.27, "band_gap_eV": 4.8, "gap_is_direct": false, "least_direct_gap_eV": 4.81, "density_g_per_cm3": 0.84, "volume_Å3_per_atom": 8.83, "magnetic_order": "none", "dimensions_of_bonding": 3, "is_polar": false, "nearest_neighbours_Å": {"N–H": 1.02, "B–H": 1.22, "Li–H": 1.98, "Li–N": 2.03}, "neighbours": {"Li1": "3 N (1 at 2.03, 1 at 2.07 and 1 at 2.12 Å) and 7 H at 2.17 to 2.44 Å", "Li2": "6 H at 1.98 to 2.11 Å and 1 N at 2.10 Å", "B": "4 H at 1.22 Å", "N": "2 H at 1.02 Å (102° apart) and 4 Li at 2.03 to 2.12 Å", "H1 and H3": "1 B at 1.22 Å and 2 Li at 2.04 to 2.17 Å", "H2": "1 B at 1.22 Å and 2 Li at 1.98 and 2.43 Å", "H4 and H6": "1 N at 1.02 Å", "H5": "1 B at 1.22 Å and 3 Li (1 at 2.08, 1 at 2.10 and 1 at 2.30 Å)"}, "shortest_distances_of_other_pairs_Å": {"Li–B": 2.41, "Li–Li": 2.44}, "lowest_mixture_of_other_formulas": [{"formula": "Li(NH3)BH4", "space_group": "Pnma", "share_of_atoms": 0.667, "formation_energy_eV_per_atom": -0.386, "structure_is_from": "the Materials Project"}, {"formula": "LiH", "space_group": "Fm-3m", "share_of_atoms": 0.267, "formation_energy_eV_per_atom": -0.468, "structure_is_from": "the Materials Project"}, {"formula": "BN", "space_group": "P6_3/mmc", "share_of_atoms": 0.067, "formation_energy_eV_per_atom": -1.379, "structure_is_from": "the Materials Project"}], "energy_above_that_mixture_meV_per_atom": 17}, "measured": ["Measured at 298 K: a = 14.480 Å and c = 9.245 Å (Chater et al., Chemical Communications, 2007; COD 7102291). The relaxed volume is 5.3% smaller. Only the cell is compared, since that entry's coordinates are uncertain.", "The measured activation energy for migration of its Li atoms is 0.66 eV, of conduction, which may include making the defects, on a ball-milled sample (quoted by Yang et al., Nanomaterials, 2021).", "Measured: volume 9.33 Å³/atom (298 K, diffraction)."], "notes_on_the_results": {"notes": ["Through its 3 N, Li1 shares edges with 2 Li, and corners with 5 Li (Li–N–Li 84 to 169°). Through its 1 N, Li2 shares corners with 3 Li (Li–N–Li 84 to 169°). That count leaves out B.", "The relaxed crystal is itself among the listed phases, one from the Materials Project, and the Materials Project or the COD lists a sample in its space group.", "No moments survive from a start with parallel spins.", "The band gap is indirect, from a point near k = (0.53, −0.47, 0.6) to Γ. The least direct gap lies at Γ. Here k is in the reciprocal axes of the conventional cell."]}, "run_times": {"relaxation_and_ground_state": ["The learned potential PET-MAD, first guess at the structure, which DFT may not use (60 atoms): 16 s on 4 vCPUs (AMD EPYC).", "r²SCAN single point, 2 runs (60 atoms): 7 s (80 k-points) and 9 s (3×3×3 k-mesh, spin-polarised) on 16 vCPUs (AMD EPYC).", "r²SCAN relaxation (60 atoms, 3×3×3 k-mesh, 7 steps): 11 s on 16 vCPUs (AMD EPYC).", "r²SCAN single point with band energies, 2 runs (60 atoms, 3×3×3 k-mesh): 10 s (bands at 22 k-points) and 12 s (bands at 48 k-points) on 16 vCPUs (AMD EPYC).", "Together these used 14 vCPU-minutes."]}}